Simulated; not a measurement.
{"formula": "MgZr2In3", "space_group": "Cmmm", "property": "relaxed structure and formation energy", "method": {"name": "r²SCAN", "program": "dft", "known_error": "On alloys and other crystals with few anions or none in our tests, it missed measured formation enthalpies by 0.05 eV per atom and volumes by 1.5% on average. Its competing phases and elements may have used one too. Put on one zero, their energies agreed within 0.13 meV per atom in nine of ten, but about one magnetic run in fifty ended in another state."}, "notes": ["A learned potential took the relaxation's first steps, and DFT finished it. No distortion of lower symmetry was looked for, except any that an order of spins or orbitals brings, so the crystal may be unstable against one.", "The hull is built from a list of measured and predicted phases of these elements, in the same method. Most of those were relaxed by a learned potential and then loosely by DFT, which in a few left the potential's cell as it was.", "In our tests the cohesive energies of 22 transition metals missed by 0.4 eV per atom on average, and a compound carries its elements' errors in proportion.", "The states at the Fermi level are averaged over about 0.1 eV.", "A label such as In1 counts that element's sites, in the structure's order.", "The formation energy is relative to hcp Mg, ω-Zr (lower in r²SCAN than its usual form) and tetragonal In.", "Our list of phases has no other structure of this formula, so none was compared."], "values": {"formation_energy_eV_per_atom": -0.403, "energy_above_hull_meV_per_atom": 0, "cohesive_energy_eV_per_atom": 3.78, "band_gap_eV": 0.0, "states_at_fermi_level_per_eV_per_atom": 0.39, "unenhanced_sommerfeld_coefficient_mJ_per_K2_per_mol_of_atoms": 0.92, "density_g_per_cm3": 7.01, "volume_Å3_per_atom": 21.76, "magnetic_order": "none", "dimensions_of_bonding": 3, "is_polar": false, "nearest_neighbours_Å": {"In–In": 3.04, "Zr–In": 3.07, "Mg–In": 3.08}, "neighbours": {"Mg": "8 In (4 at 3.08 and 4 at 3.16 Å) and 4 Zr at 3.15 Å [cuboctahedron]", "Zr": "8 In (2 at 3.07, 4 at 3.08 and 2 at 3.22 Å), 2 Mg at 3.15 Å and 2 Zr at 3.24 Å [cuboctahedron]", "In1": "4 Zr at 3.07 Å, 4 Mg at 3.08 Å and 4 In at 3.25 Å [cuboctahedron]", "In2": "4 In (2 at 3.04 and 2 at 3.25 Å), 6 Zr (4 at 3.08 and 2 at 3.22 Å) and 2 Mg at 3.16 Å [cuboctahedron]"}, "lowest_mixture_of_other_formulas": [{"formula": "MgZrIn2", "space_group": "P4/mmm", "share_of_atoms": 0.667, "formation_energy_eV_per_atom": -0.374, "structure_is_from": "Alexandria"}, {"formula": "ZrIn", "space_group": "P4/mmm", "share_of_atoms": 0.333, "formation_energy_eV_per_atom": -0.434, "structure_is_from": "the Materials Project"}], "energy_above_that_mixture_meV_per_atom": -9}, "structure": {"cell": {"a": 4.235, "b": 13.769, "c": 4.479}, "sites": [["Mg", "2a", 0, 0, 0], ["Zr", "4j", 0, 0.161, 0.5], ["In", "2c", 0.5, 0, 0.5], ["In", "4i", 0, 0.3293, 0]], "relaxed_in": "r²SCAN", "before_relaxation": {"source": "a calculated one from the Alexandria database", "space_group": "Cmmm", "cell": {"a": 4.248, "b": 13.853, "c": 4.497}, "sites": [["Mg", "2a", 0, 0, 0], ["Zr", "4j", 0, 0.1612, 0.5], ["In", "2c", 0.5, 0, 0.5], ["In", "4i", 0, 0.3296, 0]]}}, "notes_on_the_results": {"notes": ["The relaxed crystal is itself among the listed phases, one from Alexandria.", "No lower state came from starting with parallel or opposed spins."]}, "run_times": {"relaxation_and_ground_state": ["The learned potential PET-MAD, first guess at the structure, which DFT may not use (6 atoms): 13 s on 4 vCPUs (AMD EPYC).", "r²SCAN single point, 12 runs: from 8 s (6 atoms, 72 k-points, spin-polarised) to 22 s (12 atoms, 120 k-points, spin-polarised, light settings) on 4 vCPUs (AMD EPYC), summing to 2.9 min.", "r²SCAN single point (12 atoms, 144 k-points, spin-polarised, light settings): 8 s on 16 vCPUs (AMD EPYC).", "r²SCAN relaxation (6 atoms, 270 k-points, 6 steps): 24 s on 4 vCPUs (AMD EPYC).", "r²SCAN relaxation (6 atoms, 672 k-points, 5 steps): 13 s on 16 vCPUs (AMD EPYC).", "r²SCAN single point with band energies (6 atoms, 324 k-points, bands at 301 k-points): 7 s on 16 vCPUs (AMD EPYC).", "Together these used 21 vCPU-minutes."]}}